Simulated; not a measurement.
{"formula": "LaPdGe", "space_group": "P-6m2", "property": "electric field gradients and quadrupole couplings", "method": {"name": "r²SCAN", "program": "our DFT code", "known_error": "In our tests on 74 crystals, 83 quadrupole couplings of various elements lay typically 10% from the measured ones, and within 25% four times in five, though small ones can be far off."}, "notes": ["The gradients are for atoms at rest. Vzz is the tensor's principal value of largest size. A coupling is the size of eQVzz/h, for the isotope's tabulated quadrupole moment Q (Stone, IAEA, INDC(NDS)-0833, 2021). A site's number counts its element's sites in the structure's order."], "caution": "Some of these results are doubtful; see the notes after them.", "values": {"sites": {"La1": {"Vzz_1e21_V_per_m2": 0.5, "asymmetry": 0.0, "Vzz_axis": "along c", "isotope": "139La", "quadrupole_coupling_size_MHz": 2.51, "highest_NQR_line_MHz": 0.538}, "La2": {"Vzz_1e21_V_per_m2": -2.88, "asymmetry": 0.0, "Vzz_axis": "along c", "isotope": "139La", "quadrupole_coupling_size_MHz": 14.4, "highest_NQR_line_MHz": 3.08}, "Pd1": {"Vzz_1e21_V_per_m2": 15.8, "asymmetry": 0.0, "isotope": "105Pd", "quadrupole_coupling_size_MHz": 252, "highest_NQR_line_MHz": 75.5}, "Pd2": {"Vzz_1e21_V_per_m2": 16.6, "asymmetry": 0.0, "isotope": "105Pd", "quadrupole_coupling_size_MHz": 265, "highest_NQR_line_MHz": 79.5}, "Ge1": {"Vzz_1e21_V_per_m2": 1.48, "asymmetry": 0.0, "isotope": "73Ge", "quadrupole_coupling_size_MHz": 7.02, "highest_NQR_line_MHz": 1.17}, "Ge2": {"Vzz_1e21_V_per_m2": 13.4, "asymmetry": 0.0, "isotope": "73Ge", "quadrupole_coupling_size_MHz": 63.4, "highest_NQR_line_MHz": 10.6}}}, "structure": {"cell": {"a": 4.463, "c": 11.802}, "sites": [["La", "1a", 0, 0, 0], ["La", "2g", 0, 0, 0.3323], ["Pd", "1d", "1/3", "2/3", 0.5], ["Pd", "2i", "2/3", "1/3", 0.1753], ["Ge", "1f", "2/3", "1/3", 0.5], ["Ge", "2h", "1/3", "2/3", 0.1516]], "relaxed_in": "r²SCAN", "starting_structure": "a calculated one from the Alexandria database"}, "ground_state": {"method": "r²SCAN", "program": "our DFT code", "energy_above_hull_meV_per_atom": 24, "magnetic_order": "none"}, "notes_on_the_results": {"notes": ["The gradient at Pd1 and Pd2 is what is left of large parts that cancel. In our repeats of gradients over 0.3 × 10²¹ V/m² that passed our other checks, our DFT code's and VASP's sizes differed by over a quarter at 3 of 36 sites of Pd and 12 of 55 of Pt.", "At Pd1, Pd2, Ge1 and Ge2, a coarser mesh of k-points may change the gradient by up to a quarter, or by 0.04 × 10²¹ V/m² where it is small.", "The remaining notes are on the crystal's structure and ground state.", "The crystal lies 24 meV per atom above another structure of this formula, one built by analogy with a form of PrPdGe, in space group Pnma."]}, "run_times": {"this_property": ["Our DFT code, r²SCAN single point with electric field gradients (9 atoms, 2,268 k-points): 23 s on 16 vCPUs (Intel Xeon).", "Our DFT code, r²SCAN single point with electric field gradients (9 atoms, 1,176 k-points): 59 s on 4 vCPUs (Intel Xeon).", "Together these used 10 vCPU-minutes."]}}